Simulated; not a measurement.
{"formula": "Mg14CrSn", "space_group": "Amm2", "property": "Mössbauer parameters", "of": {"nucleus": "119Sn"}, "method": {"name": "r²SCAN", "program": "dft", "known_error": "In our tests its isomer shifts missed 27 measured ones by 0.12 mm/s on average, and its splittings were typically a quarter off, and too large for tin(II)."}, "notes": ["The parameters are for atoms at rest. Velocities are for the γ ray of 23.87 keV. The splitting has the sign of eQVzz, for the excited level's tabulated quadrupole moment Q of −132 mb (Stone, IAEA, INDC(NDS)-0833, 2021).", "The hyperfine field rests on the calculated magnetic order, leaves out its orbital and dipolar parts, and isn't given as a value. At Sb in Pd₂MnSb it was 15% too large (Phys. Rev. C 13, OSTI 7362589).", "The isomer shift is against CaSnO₃ or SnO₂, from the density at the nucleus by a straight line that is fitted to the measured shifts of 27 sites. How well it ranks similar crystals hasn't been tested.", "Spin–orbit coupling is left out, which can move the gradients at and beside Sn. In our tests it moved some heavy elements' by next to nothing, and Bi's in Bi₂Se₃ by over half.", "The gradients are those of the magnetic state, whose order, uneven filling of the orbitals or slight distortion can give a site a gradient or an asymmetry that the structure's symmetry forbids.", "The remaining notes are on the crystal's structure and ground state.", "r²SCAN puts the magnetic metals Cr, Fe and Co too low in energy beside many of their compounds, so one that has been made can seem unstable, most of all where that element is among its competing phases.", "r²SCAN can give a metal moments that are too large, or that the real one lacks, and can choose the wrong order."], "values": {"sites": {"Sn": {"isomer_shift_mm_per_s": 2.18, "quadrupole_splitting_mm_per_s": -0.32, "Vzz_1e21_V_per_m2": 3.78, "asymmetry": 0.29, "Vzz_axis": "along a", "contact_hyperfine_field_T": null}}}, "structure": {"cell": {"a": 10.23, "b": 6.3, "c": 10.929}, "sites": [["Mg", "2a", 0, 0, 0], ["Mg", "2a", 0, 0, 0.4999], ["Mg", "4c", 0.2492, 0, 0.6676], ["Mg", "4c", 0.2525, 0, 0.1647], ["Mg", "4d", 0, 0.2496, 0.2511], ["Mg", "4e", 0.5, 0.2488, 0.2483], ["Mg", "8f", 0.2553, 0.2461, 0.9175], ["Cr", "2b", 0.5, 0, 0.0007], ["Sn", "2b", 0.5, 0, 0.5011]], "relaxed_in": "r²SCAN", "starting_structure": "a calculated one from the Alexandria database"}, "ground_state": {"method": "r²SCAN", "program": "dft", "energy_above_hull_meV_per_atom": 61, "magnetic_order": "antiferromagnetic"}, "notes_on_the_results": {"notes": ["At Sn, a coarser mesh of k-points changes the quadrupole splitting by 0.03 mm/s.", "At Sn the calculation gives a contact hyperfine field of size 10.1 T.", "By Löwdin's projections, Sn's valence shell holds 1.81 s and 4.06 p electrons, of which the p orbital along the axis of Vzz holds 1.37 electrons, and the two across it 1.35 each on average. These counts move charge from anions to cations, so they compare only between sites with like neighbours, and to about 0.03 electron. In our tests an imbalance of under 0.2 electron followed the gradient poorly. In a few test crystals an s electron was worth about +3.6 mm/s of shift, and a p electron −0.4."]}, "run_times": {"this_property": ["r²SCAN single point with electric field gradients, 2 runs (32 atoms, spin-polarised): 81 s (90 k-points) and 88 s (144 k-points) on 16 vCPUs (Intel Xeon).", "r²SCAN single point (32 atoms, 324 k-points, spin-polarised): 5.4 min on 16 vCPUs (Intel Xeon).", "Together these used 2.2 vCPU-hours."]}}